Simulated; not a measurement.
{"formula": "V4AlC2Sb", "space_group": "P-6m2", "property": "Bader charges", "method": {"name": "r²SCAN, with Bader's analysis of the density", "program": "our DFT code", "known_error": "In our tests on over 100 crystals, our DFT code's and VASP's mean charges of an element differed by 0.01 e in the median, and by about 0.3 e at most, in perchlorates, where our DFT code's match a calculation with all the electrons."}, "notes": ["Sites are numbered by element in the order of the structure's list, and are given only where an element's atoms differ by 0.05 e or more.", "A Bader charge is not an oxidation state: in a salt it's usually smaller, and in an alloy it also counts how the atoms share the space.", "Our own script averages the atoms' charges, and gives any maximum of the density on a bond between two like atoms of a non-metal or metalloid to those atoms.", "Electrons between the atoms, as in an electride, count as an atom's unless the density has a maximum there.", "The values leave out spin–orbit coupling."], "caution": "The crystal's structure or ground state is in some doubt; see the notes after the results.", "values": {"mean_charges_e": {"V": 1.15, "Al": -0.31, "C": -1.82, "Sb": -0.67}, "charges_of_unlike_sites_e": {"V1": 1.24, "V2": 1.07}, "mean_basin_volumes_Å3": {"V": 9.9, "Al": 18.1, "C": 11.2, "Sb": 21.9}}, "structure": {"cell": {"a": 3.035, "c": 12.778}, "sites": [["V", "2g", 0, 0, 0.3293], ["V", "2h", "1/3", "2/3", 0.1654], ["Al", "1a", 0, 0, 0], ["C", "2i", "2/3", "1/3", 0.2472], ["Sb", "1d", "1/3", "2/3", 0.5]], "relaxed_in": "r²SCAN", "starting_structure": "a calculated one from the Open Quantum Materials Database"}, "ground_state": {"method": "r²SCAN", "program": "our DFT code", "energy_above_hull_meV_per_atom": 129, "magnetic_order": "antiferromagnetic", "kind_of_order_is_decided_in_this_method": false}, "notes_on_the_results": {"notes": ["The remaining notes are on the crystal's structure and ground state.", "The magnetic order is undecided, since the lowest states are too close to rank with confidence. DFT often gives a metal weak moments that the real one lacks, so this one's may not be real."]}, "run_times": {"this_property": ["Our DFT code, r²SCAN single point with Bader charges (16 atoms, 512 k-points, spin-polarised): 42 s on 16 vCPUs (AMD EPYC)."]}}